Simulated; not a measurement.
{"formula": "Ca6Pd5Au", "space_group": "Immm", "property": "optical response and colour of a metal", "method": {"name": "r²SCAN", "program": "dft", "known_error": "In our tests on 21 metals, its reflectance near 633 nm missed the measured one by 4 percentage points in the median, but by 19 to 28 in copper, TiN and AuAl₂, and in an earlier test by 38 in VN."}, "notes": ["The spectrum is that of independent particles, without local fields or spin–orbit coupling. The free electrons' damping isn't calculated, but taken as 0.1 eV. The transitions between bands are smeared by 0.1 eV, and their lifetimes, which would smooth peaks and dips, are left out.", "A reflectance is a flat surface's at normal incidence, and the colour is that of its mirror reflection in daylight. They and ε are means over polarisations. The film is free-standing and has that mean ε, and the sunlight is AM1.5G. The sphere is far smaller than the wavelength, and a value for a range is a mean over photon energy.", "The lowest plasmon is taken as the first energy at which ε₁ rises through zero with an ε₂ under 2, or under 5 if that zero is sharp. The strongest peak of energy loss can lie far higher. Over 8 eV ε₁ often grazes zero, so the plasmon can be many eV wide, and another zero could have counted. Its energy hasn't been tested against measurement."], "values": {"unscreened_plasma_energy_of_free_electrons_eV": 4.48, "polarisation_of_plasmon_and_onset": "none, as they are those of the mean ε", "lowest_plasmon_eV": 9.79, "interband_onset_eV": null, "reflectance_percent": {"450 nm": 52, "550 nm": 67, "633 nm": 75, "650 nm": 76}, "permittivity_at_633_nm": {"ε1": -12, "ε2": 8.0}, "interband_ε2": {"0.5 eV": 21, "0.75 eV": 40, "1 eV": 58, "1.25 eV": 42, "1.5 eV": 20, "2 eV": 7.4, "3 eV": 4.9, "5 eV": 3.5}, "plasmonic_quality_−ε1/ε2_at_633_nm": 1.5, "colour_CIELAB": {"L*": 85, "a*": 1, "b*": 13, "C*": 13}, "sunlight_absorbed_by_an_opaque_piece_percent": 31, "daylight_through_a_10_nm_film_percent": 46, "width_of_hyperbolic_range_eV": 0.0, "absorption_of_a_small_sphere_in_water_um2_per_um3": {"400 to 700 nm": 38, "700 to 1350 nm": 3.3}, "mean_interband_ε2_from_800_to_2500_nm": 39}, "structure": {"cell": {"a": 4.968, "b": 7.077, "c": 14.9}, "sites": [["Ca", "4g", 0, 0.2459, 0], ["Ca", "8l", 0, 0.252, 0.3313], ["Pd", "2b", 0, 0.5, 0.5], ["Pd", "4i", 0, 0, 0.1662], ["Pd", "4j", 0.5, 0, 0.3334], ["Au", "2c", 0.5, 0.5, 0]], "relaxed_in": "r²SCAN", "starting_structure": "a calculated one from the Alexandria database"}, "ground_state": {"method": "r²SCAN", "program": "dft", "energy_above_hull_meV_per_atom": 14, "magnetic_order": "none"}, "notes_on_the_results": {"notes": ["The free electrons' plasma energy is 4.48 eV (4.5 along a, 4.4 along b and 4.5 along c). The mean ε₁ first rises through zero at 0.69 eV, but with an ε₂ of 40 that is too damped to count as a plasmon. The lowest zero that is sharp, or has little loss, is the plasmon at 9.79 eV.", "Up to 8 eV, the mean ε₂ of the transitions between bands has local peaks of 58 at 1.0 eV and 5.4 at 6.0 eV. It is already over 1 at 0.3 eV, the lowest energy that is looked at, so no onset is given. A clear window, in which it stays under 1 just above the plasmon, is looked for only where the plasmon lies under 5 eV.", "Between 0.5 and 5 eV, a small sphere of it in water absorbs with its most prominent peak at 3.26 eV, where its cross-section for each volume is 78 μm² per μm³ and ε is −2.3 + 4.1i. The sphere's plasmon needs ε₁ near −3.5 and a small ε₂.", "From 0.66 eV to 0.95 eV, ε₁ is negative for one polarisation and positive for another. But to count as hyperbolic it has to be larger in size than ε₂ in both, and no such range is 0.05 eV wide. Within that stretch it comes nearest at 0.71 eV, where ε is 6.8 + 40i along a, −6.5 + 44i along b and 6.0 + 41i along c."]}, "run_times": {"this_property": ["r²SCAN single point with independent-particle optics (12 atoms, 240 k-points, 120-point k-mesh for the optics, 216 bands, k·p interpolation between the k-points): 3.1 min on 4 vCPUs (AMD EPYC)."]}}